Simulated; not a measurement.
{"formula": "MnFeCo6", "space_group": "Amm2", "property": "surface energy and work function", "of": {"face": "(0 0 1)", "terminations": ["FeCo3, with MnCo3 at 1.99 Å beneath it as cut", "MnCo3, with FeCo3 at 1.99 Å beneath it as cut"]}, "method": {"name": "r²SCAN on a slab", "program": "dft", "known_error": "In our r²SCAN tests on four faces of Fe and Ni, work functions were 0.25 to 1.0 eV too low, and Fe's mean surface energy matched measurement; other magnets' are untested."}, "notes": ["The slab was started in the crystal's magnetic order, and no other was tried at the face.", "The surface stress is rough: in our test on one face of a metal, it went from 0.8 to 1.9 N/m with the mesh and the thickness.", "The moments are sizes, for each element's outermost atoms, however deep those lie. Each is within a sphere whose radius is about 0.4 of its atom's shortest bond, so a change in that bond at the face changes the value by that alone.", "The slab's two sides differ, so its energy and stress are their means, and any pair of numbers is in the order of the terminations.", "The slab is bare and stoichiometric. A learned potential (PET-OMat) chose its cut and starting positions, from which r²SCAN relaxed it, with its middle held. A reconstruction may have been missed, and no other thickness was tried.", "The remaining notes are on the crystal's structure and ground state.", "r²SCAN puts the magnetic metals Cr, Fe and Co too low in energy beside many of their compounds, so one that has been made can seem unstable, most of all where that element is among its competing phases.", "r²SCAN can give a metal moments that are too large, or that the real one lacks, and can choose the wrong order."], "values": {"mean_surface_energy_J_per_m2": 2.42, "work_function_eV": [4.87, 4.78], "mean_tensile_surface_stress_averaged_over_directions_N_per_m": 1.8, "outer_atoms_move_out_from_slab_middle_A": [{"Co": -0.05, "Fe": -0.01}, {"Co": -0.11, "Mn": 0.16}], "moment_within_spheres_of_topmost_atoms_μB": [{"Co": 2.03, "Fe": 3.17, "Mn": 3.34}, {"Co": 1.98, "Fe": 2.95, "Mn": 3.79}], "their_moment_within_spheres_in_the_crystal_μB": [{"Co": 2.02, "Fe": 3.0, "Mn": 3.37}, {"Co": 2.03, "Fe": 3.0, "Mn": 3.37}]}, "structure": {"cell": {"a": 4.004, "b": 5.676, "c": 7.995}, "sites": [["Mn", "2a", 0, 0, 0], ["Fe", "2b", 0.5, 0, 0.2492], ["Co", "2a", 0, 0, 0.5029], ["Co", "2b", 0.5, 0, 0.7514], ["Co", "4d", 0, 0.2493, 0.25], ["Co", "4e", 0.5, 0.2436, 0.5016]], "relaxed_in": "r²SCAN", "starting_structure": "a calculated one from the Alexandria database", "slab": {"atoms": 24, "thickness_A": 12.0, "surface_cell": {"a": 4.0, "b": 5.68, "gamma": 90.0}}}, "ground_state": {"method": "r²SCAN", "program": "dft", "energy_above_hull_meV_per_atom": 10, "magnetic_order": "ferromagnetic"}, "notes_on_the_results": {"notes": ["The cut breaks 35.2 Co–Co (2.47 to 2.84 Å), 17.6 Fe–Co (2.45 to 2.85 Å) and 17.6 Mn–Co (2.45 to 2.82 Å) bonds per nm², for the two new faces together.", "Another cut of this face gives 2.41 J/m², as the mean of its two sides."]}, "run_times": {"this_property": ["The learned potential PET-OMat, first guess at the structure, which DFT may not use (8 atoms): 9 s on 4 vCPUs (AMD EPYC).", "The learned potential PET-OMat, screening and relaxations of candidate slabs, 4 runs (at most 96 atoms): from 21 s (1 face) to 2.4 min (12 faces) on 16 vCPUs (AMD EPYC), summing to 4.5 min.", "r²SCAN relaxation in a fixed cell (24 atoms, 64 k-points, spin-polarised, cell with vacuum, 5 steps): 7 s on one H100 GPU.", "r²SCAN relaxation in a fixed cell (24 atoms, 72 k-points, spin-polarised, cell with vacuum, 5 steps): 1.7 min on 16 vCPUs (Intel Xeon 6975P-C).", "r²SCAN relaxation in a fixed cell (24 atoms, 63 k-points, spin-polarised, cell with vacuum, 5 steps): 5.8 min on 4 vCPUs (Intel Xeon Platinum 8259CL).", "r²SCAN single point, 4 runs (spin-polarised): from 5 s (24 atoms, 140 k-points, cell with vacuum) to 10 s (24 atoms, 168 k-points, cell with vacuum) on one H100 GPU, summing to 29 s.", "r²SCAN single point, 2 runs (8 atoms, spin-polarised): 2.5 min (2,448 k-points) and 4.4 min (2,380 k-points) on 4 vCPUs (Intel Xeon 6975P-C).", "r²SCAN relaxation in a fixed cell, 2 runs (spin-polarised, cell with vacuum, 5 steps): 93 s (24 atoms, 63 k-points) and 5.2 min (48 atoms, 40 k-points) on 16 vCPUs (AMD EPYC).", "r²SCAN single point, 3 runs (spin-polarised): from 93 s (24 atoms, 140 k-points, cell with vacuum) to 4.6 min (48 atoms, 84 k-points, cell with vacuum) on 16 vCPUs (AMD EPYC), summing to 8.1 min.", "Together these used 6.5 vCPU-hours and 36 s of an H100.", "These runs were for 5 cuts of its faces together."]}}